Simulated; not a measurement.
{"material": "β-Ga₂O₃/β-Al₀.₇₅Ga₁.₂₅O₃ on β-Al₀.₅In₀.₂₅Ga₁.₂₅O₃(001)", "family": "junctions of β-Ga₂O₃'s alloys", "design": {"substrate": "beta-Al0.5In0.25Ga1.25O3", "face": "001", "first": "beta-Ga2O3", "second": "beta-Al0.75Ga1.25O3"}, "junction": "β-Ga₂O₃/β-Al₀.₇₅Ga₁.₂₅O₃ on β-Al₀.₅In₀.₂₅Ga₁.₂₅O₃(001)", "structure": "β-gallia", "substrate": "β-Al₀.₅In₀.₂₅Ga₁.₂₅O₃", "face": "(001)", "method": {"program": "dft", "version": "0.2.0 for most permittivities and relaxations of superlattices", "settings": "PAW at 520 eV. Each layer is relaxed in r²SCAN as a strained bulk crystal. Its band edges are those of a dielectric-dependent hybrid, which is PBE0 with its share of exact exchange set once to the inverse of the layer's electronic permittivity in r²SCAN. r²SCAN adds the shifts from a finer k-mesh and from spin–orbit coupling. The potentials at the atoms of an r²SCAN superlattice line up the two layers, whose middles are held while the interfaces relax, and the barriers are the mean of its two interfaces'."}, "check_against_measurements": {"summary": "The barrier for electrons was compared with 10 measured junctions of β-(Al,Ga)₂O₃ on β-Ga₂O₃ (Bhuiyan et al., 2020, 2021 and 2023; Wakabayashi et al., 2018), each a valence offset from photoemission plus measured gaps, with up to 52% Al, which was rounded to eighths. Its mean error was 0.07 eV in a value and 0.12 eV in a change between two junctions, but nine of the ten come from one laboratory and are uncertain by 0.15 to 0.2 eV, and four are on (100), which isn't offered here since its calculated value depends by up to 0.2 eV on where the alloy's cell is cut. The barrier for holes, on which the type of alignment rests, failed its check, and the face's effect, alloys with In or more Al, other substrates and the gaps are unchecked.", "properties": {"barrier for electrons": {"bar": "met", "least_change_taken_as_resolved": "0.2 eV"}}, "failed": {"barrier for holes": "an error in a change of 0.133 eV, against a bar of 0.06 and 0.125 for predicting no change"}}, "warnings": "An alloy is one small ordered cell, the interfaces are undoped, and the atoms don't vibrate. Whether a layer could be grown, or would relax its strain, separate or take another structure, is untested.", "definitions": "The barrier for electrons is the second layer's conduction edge less the first's, and that for holes is the first's valence edge less the second's. Of the four methods, the last is the result, and the only one that the check against measurements speaks of. The substrate only sets the lattice in the plane. Strain is positive under tension, against a lattice that in an alloy is interpolated linearly between calculated ones.", "barriers_from_the_first_layer_into_the_second_eV": {"r²SCAN": {"electrons": 0.564, "holes": -0.152}, "HSE06": {"electrons": 0.527, "holes": -0.138}, "dielectric-dependent hybrid": {"electrons": 0.619, "holes": 0.021}, "that hybrid with spin–orbit coupling": {"electrons": 0.619, "holes": 0.021}}, "calculated_alignment": "between straddling and staggered, as one barrier is under 0.1 eV", "layers": [{"material": "β-Ga₂O₃", "is_an_ordered_model_of_an_alloy": false, "strains_along_the_cell_vectors_in_the_plane_percent": [0.57, 0.49], "principal_strains_in_the_plane_percent": [0.49, 0.57], "strain_along_the_growth_percent": -0.34, "mean_bonds_A": {"Ga–O": 2.003, "Ga–O in tetrahedra": 1.847}, "electronic_permittivity_r2scan": 3.78, "share_of_exact_exchange": 0.264, "orbitals_of_the_edges_r2scan": {"valence": {"O 2p": 0.986, "Ga 4p": 0.006, "Ga 3d": 0.007}, "conduction": {"O 2s": 0.317, "O 2p": 0.009, "Ga 4s": 0.663, "Ga 4p": 0.01}}, "gap_eV": {"r²SCAN": 2.966, "HSE06": 4.113, "dielectric-dependent hybrid": 4.971, "that hybrid with spin–orbit coupling": 4.972}, "structure_before_relaxing_A": {"symbols": ["O", "O", "O", "O", "O", "O", "O", "O", "O", "O", "O", "O", "Ga", "Ga", "Ga", "Ga", "Ga", "Ga", "Ga", "Ga"], "cell": [[12.324, 0.0, 0.0], [0.0, 3.054, 0.0], [-1.382215, 0.0, 5.623133]], "positions": [[1.881416, 0.0, 0.618545], [8.043416, 1.527, 0.618545], [5.757475, 0.0, 1.445145], [11.919475, 1.527, 1.445145], [9.58792, 0.0, 2.457309], [3.42592, 1.527, 2.457309], [1.353865, 0.0, 3.165824], [7.515865, 1.527, 3.165824], [5.18431, 0.0, 4.177988], [-0.97769, 1.527, 4.177988], [9.060369, 0.0, 5.004589], [2.898369, 1.527, 5.004589], [7.699825, 0.0, 1.765664], [1.537825, 1.527, 1.765664], [3.241961, 0.0, 3.85747], [9.403961, 1.527, 3.85747], [10.931486, 0.0, 1.152742], [4.769486, 1.527, 1.152742], [0.010299, 0.0, 4.470391], [6.172299, 1.527, 4.470391]]}, "structure_after_relaxing_A": {"symbols": ["O", "O", "O", "O", "O", "O", "O", "O", "O", "O", "O", "O", "Ga", "Ga", "Ga", "Ga", "Ga", "Ga", "Ga", "Ga"], "cell": [[12.324, 0.0, 0.0], [0.0, 3.054, 0.0], [-1.389085, 0.0, 5.621981]], "positions": [[1.8586, 0.0, 0.611073], [8.0206, 1.527, 0.611073], [5.762683, 0.0, 1.446001], [11.924683, 1.527, 1.446001], [9.578203, 0.0, 2.449321], [3.416203, 1.527, 2.449321], [1.356712, 0.0, 3.17266], [7.518712, 1.527, 3.17266], [5.172231, 0.0, 4.17598], [-0.989769, 1.527, 4.17598], [9.076315, 0.0, 5.010908], [2.914315, 1.527, 5.010908], [7.681995, 0.0, 1.765865], [1.519995, 1.527, 1.765865], [3.252919, 0.0, 3.856116], [9.414919, 1.527, 3.856116], [10.934348, 0.0, 1.162227], [4.772348, 1.527, 1.162227], [0.000567, 0.0, 4.459754], [6.162567, 1.527, 4.459754]]}}, {"material": "β-Al₀.₇₅Ga₁.₂₅O₃", "is_an_ordered_model_of_an_alloy": true, "strains_along_the_cell_vectors_in_the_plane_percent": [1.97, 2.11], "principal_strains_in_the_plane_percent": [1.97, 2.11], "strain_along_the_growth_percent": -1.19, "mean_bonds_A": {"Al–O": 1.957, "Ga–O": 2.007, "Ga–O in tetrahedra": 1.855}, "electronic_permittivity_r2scan": 3.48, "share_of_exact_exchange": 0.287, "orbitals_of_the_edges_r2scan": {"valence": {"O 2p": 0.985, "Ga 3d": 0.01}, "conduction": {"O 2s": 0.304, "O 2p": 0.051, "Al 3s": 0.138, "Ga 4s": 0.5, "Ga 4p": 0.006}}, "gap_eV": {"r²SCAN": 3.378, "HSE06": 4.502, "dielectric-dependent hybrid": 5.611, "that hybrid with spin–orbit coupling": 5.611}, "structure_before_relaxing_A": {"symbols": ["O", "O", "O", "O", "O", "O", "O", "O", "O", "O", "O", "O", "Al", "Al", "Al", "Ga", "Ga", "Ga", "Ga", "Ga"], "cell": [[12.324, 0.0, 0.0], [0.0, 3.054, 0.0], [-1.361845, 0.0, 5.502961]], "positions": [[1.883657, 0.0, 0.605326], [8.045657, 1.527, 0.605326], [5.76271, 0.0, 1.414261], [11.92471, 1.527, 1.414261], [9.596822, 0.0, 2.404794], [3.434822, 1.527, 2.404794], [1.365333, 0.0, 3.098167], [7.527333, 1.527, 3.098167], [5.199445, 0.0, 4.0887], [-0.962555, 1.527, 4.0887], [9.078498, 0.0, 4.897635], [2.916498, 1.527, 4.897635], [7.706221, 0.0, 1.72793], [1.544221, 1.527, 1.72793], [3.255934, 0.0, 3.775031], [9.417934, 1.527, 3.775031], [10.935662, 0.0, 1.128107], [4.773662, 1.527, 1.128107], [0.026493, 0.0, 4.374854], [6.188493, 1.527, 4.374854]]}, "structure_after_relaxing_A": {"symbols": ["O", "O", "O", "O", "O", "O", "O", "O", "O", "O", "O", "O", "Al", "Al", "Al", "Ga", "Ga", "Ga", "Ga", "Ga"], "cell": [[12.324, 0.0, 0.0], [0.0, 3.054, 0.0], [-1.429906, 0.0, 5.503733]], "positions": [[1.823643, 0.0, 0.655757], [7.934807, 1.527, 0.618768], [5.790706, 0.0, 1.426505], [11.995921, 1.527, 1.457257], [9.511182, -0.0, 2.351731], [3.367556, 1.527, 2.390018], [1.39003, 0.0, 3.115677], [7.473613, 1.527, 3.076581], [5.066635, -0.0, 4.050543], [-1.011095, 1.527, 4.076853], [9.06033, 0.0, 4.921649], [2.921153, 1.527, 4.860358], [7.653621, -0.0, 1.714045], [1.539747, 1.527, 1.750041], [3.215907, -0.0, 3.762132], [9.374011, 1.527, 3.772323], [10.982071, 0.0, 1.182497], [4.781369, 1.527, 1.141707], [-0.008315, 0.0, 4.37331], [6.078052, 1.527, 4.339579]]}}], "superlattice": {"thicknesses_A": {"β-Al₀.₇₅Ga₁.₂₅O₃": 13.8, "β-Ga₂O₃": 14.1}, "atoms_held": [1, 4, 7, 10, 13, 16, 19, 21, 23, 25, 26, 28, 31, 34, 37, 39, 41, 44, 46, 48, 51, 53, 54, 56, 58, 60, 63, 66, 69, 72, 75, 78, 80, 82, 85, 88, 91, 93, 95, 98], "structure_before_relaxing_A": {"symbols": ["O", "O", "O", "O", "O", "O", "O", "O", "O", "O", "O", "O", "O", "O", "O", "O", "O", "O", "O", "O", "O", "O", "O", "O", "O", "O", "O", "O", "O", "O", "Al", "Al", "Al", "Al", "Al", "Al", "Al", "Al", "Ga", "Ga", "Ga", "Ga", "Ga", "Ga", "Ga", "Ga", "Ga", "Ga", "Ga", "Ga", "O", "O", "O", "O", "O", "O", "O", "O", "O", "O", "O", "O", "O", "O", "O", "O", "O", "O", "O", "O", "O", "O", "O", "O", "O", "O", "O", "O", "O", "O", "Ga", "Ga", "Ga", "Ga", "Ga", "Ga", "Ga", "Ga", "Ga", "Ga", "Ga", "Ga", "Ga", "Ga", "Ga", "Ga", "Ga", "Ga", "Ga", "Ga"], "cell": [[12.324, 0.0, 0.0], [0.0, 3.054, 0.0], [5.276522, 0.0, 27.814285]], "positions": [[1.823643, 0.0, 0.655757], [12.717737, 0.0, 6.15949], [11.287831, 0.0, 11.663223], [7.934807, 1.527, 0.618768], [6.504901, 1.527, 6.122501], [5.074995, 1.527, 11.626234], [5.790706, 0.0, 1.426505], [4.3608, 0.0, 6.930238], [2.930894, 0.0, 12.433971], [11.995921, 1.527, 1.457257], [10.566015, 1.527, 6.96099], [9.136109, 1.527, 12.464723], [9.511182, 0.0, 2.351731], [8.081276, 0.0, 7.855464], [6.65137, 0.0, 13.359197], [3.367556, 1.527, 2.390018], [1.93765, 1.527, 7.893751], [12.831744, 1.527, 13.397484], [1.39003, 0.0, 3.115677], [12.284124, 0.0, 8.61941], [7.473613, 1.527, 3.076581], [6.043707, 1.527, 8.580314], [5.066635, 0.0, 4.050543], [3.636729, 0.0, 9.554276], [11.312905, 1.527, 4.076853], [9.882999, 1.527, 9.580586], [9.06033, 0.0, 4.921649], [7.630424, 0.0, 10.425382], [2.921153, 1.527, 4.860358], [13.815247, 1.527, 10.364091], [7.653621, 0.0, 1.714045], [6.223715, 0.0, 7.217778], [4.793809, 0.0, 12.721511], [1.539747, 1.527, 1.750041], [12.433841, 1.527, 7.253774], [11.003935, 1.527, 12.757507], [3.215907, 0.0, 3.762132], [1.786001, 0.0, 9.265865], [9.374011, 1.527, 3.772323], [7.944105, 1.527, 9.276056], [10.982071, 0.0, 1.182497], [9.552165, 0.0, 6.68623], [8.122259, 0.0, 12.189963], [4.781369, 1.527, 1.141707], [3.351463, 1.527, 6.64544], [14.245557, 1.527, 12.149173], [12.315685, 0.0, 4.37331], [10.885779, 0.0, 9.877043], [6.078052, 1.527, 4.339579], [4.648146, 1.527, 9.843312], [9.913293, 0.0, 17.181396], [8.524208, 0.0, 22.803377], [3.751293, 1.527, 17.181396], [14.686208, 1.527, 22.803377], [13.817376, 0.0, 18.016324], [12.428291, 0.0, 23.638305], [7.655376, 1.527, 18.016324], [6.266291, 1.527, 23.638305], [5.308896, 0.0, 19.019644], [16.243811, 0.0, 24.641625], [11.470896, 1.527, 19.019644], [10.081811, 1.527, 24.641625], [10.80049, 0.0, 14.121002], [9.411405, 0.0, 19.742983], [8.02232, 0.0, 25.364964], [4.63849, 1.527, 14.121002], [15.573405, 1.527, 19.742983], [14.18432, 1.527, 25.364964], [14.616009, 0.0, 15.124322], [13.226924, 0.0, 20.746303], [11.837839, 0.0, 26.368284], [8.454009, 1.527, 15.124322], [7.064924, 1.527, 20.746303], [5.675839, 1.527, 26.368284], [6.196093, 0.0, 15.95925], [4.807008, 0.0, 21.581231], [15.741923, 0.0, 27.203212], [12.358093, 1.527, 15.95925], [10.969008, 1.527, 21.581231], [9.579923, 1.527, 27.203212], [15.736688, 0.0, 18.336188], [14.347603, 0.0, 23.958169], [9.574688, 1.527, 18.336188], [8.185603, 1.527, 23.958169], [12.696697, 0.0, 14.804458], [11.307612, 0.0, 20.426439], [9.918527, 0.0, 26.04842], [6.534697, 1.527, 14.804458], [5.145612, 1.527, 20.426439], [16.080527, 1.527, 26.04842], [6.665041, 0.0, 17.73255], [5.275956, 0.0, 23.354531], [12.827041, 1.527, 17.73255], [11.437956, 1.527, 23.354531], [9.444345, 0.0, 15.408096], [8.05526, 0.0, 21.030077], [6.666175, 0.0, 26.652058], [3.282345, 1.527, 15.408096], [14.21726, 1.527, 21.030077], [12.828175, 1.527, 26.652058]]}, "structure_after_relaxing_A": {"symbols": ["O", "O", "O", "O", "O", "O", "O", "O", "O", "O", "O", "O", "O", "O", "O", "O", "O", "O", "O", "O", "O", "O", "O", "O", "O", "O", "O", "O", "O", "O", "Al", "Al", "Al", "Al", "Al", "Al", "Al", "Al", "Ga", "Ga", "Ga", "Ga", "Ga", "Ga", "Ga", "Ga", "Ga", "Ga", "Ga", "Ga", "O", "O", "O", "O", "O", "O", "O", "O", "O", "O", "O", "O", "O", "O", "O", "O", "O", "O", "O", "O", "O", "O", "O", "O", "O", "O", "O", "O", "O", "O", "Ga", "Ga", "Ga", "Ga", "Ga", "Ga", "Ga", "Ga", "Ga", "Ga", "Ga", "Ga", "Ga", "Ga", "Ga", "Ga", "Ga", "Ga", "Ga", "Ga"], "cell": [[12.324, 0.0, 0.0], [0.0, 3.054, 0.0], [5.276522, 0.0, 27.814285]], "positions": [[1.80627, -0.0, 0.642606], [12.717737, 0.0, 6.15949], [11.277078, 0.0, 11.663971], [7.952234, 1.527, 0.62879], [6.504901, 1.527, 6.122501], [5.077018, 1.527, 11.632885], [5.799396, -0.0, 1.421521], [4.3608, 0.0, 6.930238], [2.937561, 0.0, 12.455774], [11.98484, 1.527, 1.446438], [10.566015, 1.527, 6.96099], [9.120449, 1.527, 12.468626], [9.515176, 0.0, 2.352605], [8.081276, 0.0, 7.855464], [6.657497, 0.0, 13.377391], [3.362819, 1.527, 2.389462], [1.93765, 1.527, 7.893751], [12.83076, 1.527, 13.381757], [1.38632, -0.0, 3.110378], [12.284124, 0.0, 8.61941], [7.474756, 1.527, 3.079193], [6.043707, 1.527, 8.580314], [5.065402, -0.0, 4.045768], [3.636729, 0.0, 9.554276], [11.314368, 1.527, 4.078824], [9.882999, 1.527, 9.580586], [9.06033, 0.0, 4.921649], [7.625648, 0.0, 10.425546], [2.921153, 1.527, 4.860358], [13.821711, 1.527, 10.367817], [7.662903, 0.0, 1.718988], [6.223715, 0.0, 7.217778], [4.804436, 0.0, 12.73421], [1.530506, 1.527, 1.736951], [12.433841, 1.527, 7.253774], [10.986069, 1.527, 12.758334], [3.210276, -0.0, 3.759582], [1.786001, 0.0, 9.265865], [9.379014, 1.527, 3.771308], [7.944105, 1.527, 9.276056], [10.972535, -0.0, 1.160389], [9.552165, 0.0, 6.68623], [8.113199, 0.0, 12.192156], [4.786269, 1.527, 1.157855], [3.351463, 1.527, 6.64544], [14.258508, 1.527, 12.151771], [12.315685, 0.0, 4.37331], [10.88479, -0.0, 9.877036], [6.078052, 1.527, 4.339579], [4.65001, 1.527, 9.846747], [9.912175, -0.0, 17.17837], [8.524208, 0.0, 22.803377], [3.752436, 1.527, 17.177599], [14.686208, 1.527, 22.803377], [13.817376, 0.0, 18.016324], [12.430232, -0.0, 23.632975], [7.655376, 1.527, 18.016324], [6.266607, 1.527, 23.633932], [5.308896, 0.0, 19.019644], [16.244654, -0.0, 24.641279], [11.470896, 1.527, 19.019644], [10.079788, 1.527, 24.638196], [10.803278, -0.0, 14.109439], [9.411405, 0.0, 19.742983], [8.022408, 0.0, 25.370028], [4.636181, 1.527, 14.095121], [15.573405, 1.527, 19.742983], [14.188261, 1.527, 25.37248], [14.613787, 0.0, 15.129687], [13.226924, 0.0, 20.746303], [11.837593, -0.0, 26.350945], [8.444001, 1.527, 15.126586], [7.064924, 1.527, 20.746303], [5.684231, 1.527, 26.364001], [6.187241, -0.0, 15.958127], [4.807008, 0.0, 21.581231], [15.759958, 0.0, 27.207873], [12.356664, 1.527, 15.958959], [10.969008, 1.527, 21.581231], [9.578577, 1.527, 27.202315], [15.736688, 0.0, 18.336188], [14.347708, 0.0, 23.961139], [9.574688, 1.527, 18.336188], [8.18382, 1.527, 23.960353], [12.695602, 0.0, 14.807738], [11.307612, 0.0, 20.426439], [9.919938, -0.0, 26.044743], [6.519013, 1.527, 14.804861], [5.145612, 1.527, 20.426439], [16.089222, 1.527, 26.047525], [6.664392, 0.0, 17.733057], [5.275956, 0.0, 23.354531], [12.827874, 1.527, 17.73394], [11.437956, 1.527, 23.354531], [9.448056, -0.0, 15.40451], [8.05526, 0.0, 21.030077], [6.672128, 0.0, 26.667833], [3.29051, 1.527, 15.401041], [14.21726, 1.527, 21.030077], [12.824531, 1.527, 26.65655]]}}, "run_times": ["r²SCAN relaxation of a strained layer in the DFT code, 2 runs (20 atoms): 35 to 73 s each on 16 vCPUs (AMD EPYC, Intel Xeon).", "r²SCAN bands and permittivity of a strained layer in the DFT code, 2 runs (20 atoms): 71 to 74 s each on 16 vCPUs (AMD EPYC).", "r²SCAN, HSE06, dielectric-dependent hybrid and spin–orbit levels of a strained layer in the DFT code, 2 runs (20 atoms): 64 to 94 s each on 16 vCPUs (AMD EPYC).", "r²SCAN relaxation of the superlattice (100 atoms): 167 s on 16 vCPUs (Intel Xeon)."]}